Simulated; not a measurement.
{"material": "I4/mmm In(101) on P-3m1 NiTe₂(0001)", "family": "joints between two conductors", "design": {"substrate": "NiTe2", "film": "In", "fit": 1}, "method": "One abrupt interface between two stoichiometric slabs in vacuum, at 0 K, with the film strained to the substrate. Indices are on the axes of each space group's standard setting. Each crystal was relaxed beforehand in r²SCAN+rVV10 in VASP. The learned potential PET-MAD ranked its faces and endings, and with D3 chose the arrangement, and but for magnetic metals and some other magnets set the film's thinning and inner displacements and each slab's far face, which DFT holds as they are. r²SCAN+rVV10 in our DFT code (PAW, 480 eV, dipole correction) relaxed up to 6 Å on each side of the interface, and the same atoms of each slab alone, for up to three pairs of endings. The values are those of the pair with the highest work of separation less the cost of its two cuts, which is the potential's less what the bare slabs gain in DFT.", "check_against_measurements": {"summary": "The works were compared with published values for 30 pairs. The 6 pairs of solid elements, whose values rest on estimated surface energies, were 0.27 J/m² off (root mean square), but the 24 of a metal on a carbide, nitride or boride, mostly measured as liquid drops and then raised by 28% (the median by which the solid metals' calculated surface energies exceed their liquids' measured surface tensions), were 1.3 J/m² too high on average, and their differences hardly beat predicting none (1.15 against 1.26 J/m²). The work functions of 41 faces, nearly all of elements, were 0.31 eV off, and 0.11 eV too low on average. Works between other compounds, and the distance, are unchecked. About a fifth of the library was added after this comparison: most of its magnets, ordered alloys and semimetals, every crystal of over 24 atoms, and those with Pr, Nd or a noble gas.", "properties": {"work of separation": {"bar": "missed, with an error in a change of 1.18 J/m², against a bar of 0.45 and 1.44 for predicting no change", "least_change_taken_as_resolved": "1.45 J/m²"}, "contact potential": {"bar": "missed, with an error in a change of 0.41 eV, against a bar of 0.30 and 0.82 for predicting no change", "least_change_taken_as_resolved": "0.45 eV"}}}, "warnings": ["Nothing tests how far the two crystals would react in time, or whether this interface could be grown. Other faces, endings or oxygen contents can give very different values."], "caution": "Some of these results are doubtful; see the notes after them.", "substrate": {"formula": "NiTe2", "space_group": "P-3m1", "face": "(0001)", "cells_in_the_ending": 1, "outer_planes_before_relaxing": "Te, Ni at 1.3 Å, Te at 2.6 Å", "on_the_relaxed_bare_face": "each element's outermost atom lies at a depth of 0.0 Å for Te and 1.3 Å for Ni", "bare_work_function_eV": 4.68}, "film": {"formula": "In", "space_group": "I4/mmm", "face": "(101)", "cells_in_the_ending": 1, "outer_planes_before_relaxing": "In, In at 2.7 Å", "note": "The lattice lengths are the unstrained crystal's, and the bare levels the strained film's.", "bare_work_function_eV": 3.99}, "fit": "4 cells of In(101) on 3 of NiTe₂(0001), with [1-1-1] along [1-100], in 38.5 Å² and 47 atoms; the film is strained by +0.8% and +0.2% in the plane and −0.6% along its normal", "values": {"work_of_separation_J_per_m2": 0.81, "shortest_distance_across_A": 3.08, "contact_potential_eV": -0.69}, "standard_errors": {}, "definitions": {"work_of_separation_J_per_m2": "The energy to part the interface into two relaxed slabs, with the film still strained.", "shortest_distance_across_A": "The shortest distance between an atom of the substrate and one of the film.", "contact_potential_eV": "The film's work function less the substrate's, on the bare faces that join."}, "search": ["the learned potential PET-MAD, with D3's dispersion, relaxed 32 placings, and has a work of separation of 0.73 J/m² for this one", "NiTe₂ ends, before relaxing and in one cell of its face, in Te, Ni at 1.3 Å, Te at 2.6 Å"], "other_endings": [], "bonding": "shortest distance across 3.08 Å (In–Te, the film's atom first); contacts within 1.17 times their covalent radii and 0.7 Å of both atoms' shortest: In–Te 7.8 per nm² at 3.08–3.13 Å", "structure": {"cell_A": [[0.0, 6.667, 0.0], [-5.774, -3.333, 0.0], [0.0, 0.0, 40.32]], "symbols": "Te Ni Te Te Ni Te Te Ni Te Te Ni Te Te Ni Te Te Ni Te Te Ni Te Te Ni Te Te Ni Te In In In In In In In In In In In In In In In In In In In In", "substrate_atoms": 27, "positions_from_the_learned_potential_A": [[-1.92, 1.11, 6.81], [-3.85, -0.01, 8.14], [-3.85, 2.22, 9.42], [-1.92, 1.11, 12.15], [-3.85, 0.0, 13.45], [-3.85, 2.22, 14.76], [-1.92, 1.12, 17.45], [-3.85, 0.0, 18.76], [-3.86, 2.21, 20.08], [-3.85, 4.44, 6.81], [-5.77, 3.33, 8.14], [-0.0, 2.22, 9.42], [-3.85, -2.22, 12.15], [0.0, 0.0, 13.45], [-0.0, 2.22, 14.76], [-3.85, 4.44, 17.45], [-5.77, 3.33, 18.76], [-5.75, -1.12, 20.1], [-0.0, 4.44, 6.81], [-1.92, 3.33, 8.14], [-1.93, 5.55, 9.42], [-0.0, 4.44, 12.15], [-1.92, 3.33, 13.45], [-1.92, 5.56, 14.76], [-5.77, 1.11, 17.45], [-1.92, 3.33, 18.76], [-1.92, -1.09, 20.07], [-3.85, 3.24, 33.51], [-1.91, 3.22, 30.81], [-2.87, 4.87, 28.21], [-3.8, 3.08, 25.57], [-4.87, 1.45, 22.94], [-3.85, -0.1, 33.51], [-1.91, -0.12, 30.81], [-2.87, 1.54, 28.21], [-3.79, -0.16, 25.56], [-4.55, -1.89, 22.9], [-0.96, 4.9, 33.51], [-4.8, 1.55, 30.81], [-5.75, 3.21, 28.21], [-1.01, 4.9, 25.58], [-1.84, 3.22, 22.72], [-0.96, 1.57, 33.51], [-4.8, -1.78, 30.81], [-5.75, -0.13, 28.21], [-0.83, 1.62, 25.58], [-1.79, 0.07, 22.95]], "relaxed_positions_A": [[-1.92, 1.11, 6.81], [-3.85, -0.01, 8.14], [-3.85, 2.22, 9.42], [-1.92, 1.11, 12.15], [-3.85, 0.0, 13.45], [-3.85, 2.22, 14.76], [-1.93, 1.12, 17.43], [-3.86, 0.01, 18.73], [-3.89, 2.22, 20.06], [-3.85, 4.44, 6.81], [-5.77, 3.33, 8.14], [-0.0, 2.22, 9.42], [-3.85, -2.22, 12.15], [0.0, 0.0, 13.45], [0.0, 2.22, 14.76], [-3.86, 4.45, 17.43], [-5.79, 3.34, 18.72], [-5.77, -1.12, 20.08], [-0.0, 4.44, 6.81], [-1.92, 3.33, 8.14], [-1.93, 5.55, 9.42], [0.0, 4.44, 12.15], [-1.92, 3.33, 13.45], [-1.92, 5.56, 14.76], [-5.78, 1.11, 17.42], [-1.94, 3.34, 18.72], [-1.94, -1.08, 20.06], [-3.81, 3.24, 33.56], [-1.88, 3.22, 30.86], [-2.83, 4.88, 28.26], [-3.76, 3.1, 25.57], [-4.87, 1.45, 22.91], [-3.81, -0.09, 33.56], [-1.88, -0.11, 30.86], [-2.83, 1.55, 28.26], [-3.8, -0.14, 25.6], [-4.58, -1.87, 22.88], [-0.92, 4.91, 33.56], [-4.76, 1.56, 30.86], [-5.72, 3.21, 28.26], [-1.0, 4.92, 25.57], [-1.85, 3.21, 22.76], [-0.92, 1.58, 33.56], [-4.76, -1.78, 30.86], [-5.72, -0.12, 28.26], [-0.83, 1.62, 25.58], [-1.82, 0.04, 22.92]], "largest_force_eV_per_A": 0.02}, "notes_on_the_results": {"warnings": ["The calculated cell of In differs in shape from its measured one by over 5%, so the fit and the strains may not be the real crystal's."]}, "run_times": ["structure search with the learned potential PET-MAD and D3 (47 atoms): 70 s on 16 vCPUs (Intel Xeon).", "r²SCAN+rVV10 relaxation of a slab in our DFT code, 3 runs (20 to 47 atoms): 36 to 109 s each on 16 vCPUs (AMD EPYC, Intel Xeon).", "r²SCAN+rVV10 single point of a slab in our DFT code, 3 runs (20 to 47 atoms): 22 to 102 s each on 16 vCPUs (AMD EPYC)."]}